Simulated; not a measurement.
{"series": "On surfaces of GaF₃, a metal atom takes 3 I in exchange for the surface's halide", "what_changes": "the face or the site", "about": "These values are gathered from the members' own records, and the series may have further members that aren't given here. A pair of members is compared in the methods that have both. The methods disagree on it if two put it in opposite orders, each by more than any stated margin, and it's otherwise too close to tell if one is within that margin. Signs are counted likewise. A percentage is null where the mean size is within the margin. Agreement between methods doesn't show that they're right.", "quantities": [{"quantity": "the energy to take up the last ligand from its acid, in eV", "methods_and_checks": ["A model of a step in thermal atomic layer etching. Materials and reagents are varied systematically, so this pair needn't be a known or workable etch. Each value is the energy of its equation's right side less the left, so a large positive one is a very unfavourable step. What isn't in square brackets is a gas. Each gas is the one written molecule, though some would condense or form dimers, as those of Al and Ga do strongly. Plane-wave PAW DFT, with no zero-point terms. Learned potentials proposed the structures, r²SCAN+rVV10 converged them, and any other method is a single point on those. RPBE has no dispersion term, so can put a state that dispersion binds, as it does a large adsorbed molecule, far too high. This sort missed our check against the temperatures at which chlorosilanes and TiCl₄ begin to etch fluoride powders, which tests only an order. Over 17 cases, the energy of an atom's whole removal from one flat face in r²SCAN+rVV10 put 28 of 38 like pairs (74%) in the measured order, where the mark was 75% and chance gives 50%. Those cases rest on seven slabs, and no other ligand or sort of surface was tested. With two or more ligands on the atom, one search alone can miss a far lower form. "], "members": [{"member": "GaF₃(01-12) at its fivefold site", "note": "[Ga with 2 I] + HI → [Ga with 3 I] + HF. With 3 I, the Ga atom has moved 4.2 Å from its site, and is already partly removed. By a learned potential, the surface with 3 I on its Ga atom and 3 F fewer is metastable by about 2.2 eV.", "r²SCAN+rVV10": 0.86, "HSE06-D3(BJ)": 0.38, "rev-vdW-DF2": 0.38, "RPBE": -0.43, "ωB97M-V": 0.75}, {"member": "GaF₃(01-12) with one added GaF₃ unit", "note": "[Ga with 2 I] + HI → [Ga with 3 I] + HF. With 3 I, the Ga atom has moved 3.3 Å from its site. By a learned potential, the surface with 3 I on its Ga atom and 3 F fewer is metastable by about 0.3 eV.", "r²SCAN+rVV10": -0.12, "HSE06-D3(BJ)": -0.37, "rev-vdW-DF2": -0.23, "RPBE": -0.06, "ωB97M-V": -0.1}], "agreement": {"margin": 0.03, "all methods but RPBE": {"on_each_member's_sign": {"agree": 2, "disagree": 0}, "on_each_pair's_order": {"agree": 1, "disagree": 0}}, "all methods": {"on_each_member's_sign": {"agree": 1, "disagree": 1}, "on_each_pair's_order": {"agree": 0, "disagree": 1}}, "HSE06-D3(BJ) against r²SCAN+rVV10": {"on_each_member's_sign": {"agree": 2, "disagree": 0}, "on_each_pair's_order": {"agree": 1, "disagree": 0}, "mean_difference": -0.365, "mean_absolute_difference_as_percent_of_the_mean_size": 74.5, "mean_absolute_difference_in_changes_between_members_as_percent_of_their_mean_size": 23.5}, "rev-vdW-DF2 against r²SCAN+rVV10": {"on_each_member's_sign": {"agree": 2, "disagree": 0}, "on_each_pair's_order": {"agree": 1, "disagree": 0}, "mean_difference": -0.295, "mean_absolute_difference_as_percent_of_the_mean_size": 60.2, "mean_absolute_difference_in_changes_between_members_as_percent_of_their_mean_size": 37.8}, "ωB97M-V against r²SCAN+rVV10": {"on_each_member's_sign": {"agree": 2, "disagree": 0}, "on_each_pair's_order": {"agree": 1, "disagree": 0}, "mean_difference": -0.045, "mean_absolute_difference_as_percent_of_the_mean_size": 13.3, "mean_absolute_difference_in_changes_between_members_as_percent_of_their_mean_size": 13.3}, "RPBE against r²SCAN+rVV10": {"on_each_member's_sign": {"agree": 1, "disagree": 1}, "on_each_pair's_order": {"agree": 0, "disagree": 1}, "mean_difference": -0.615, "mean_absolute_difference_as_percent_of_the_mean_size": 137.8, "mean_absolute_difference_in_changes_between_members_as_percent_of_their_mean_size": 137.8}}}, {"quantity": "the energy for the atom to leave with its ligands, in eV", "methods_and_checks": ["A model of a step in thermal atomic layer etching. Materials and reagents are varied systematically, so this pair needn't be a known or workable etch. Each value is the energy of its equation's right side less the left, so a large positive one is a very unfavourable step. What isn't in square brackets is a gas. Each gas is the one written molecule, though some would condense or form dimers, as those of Al and Ga do strongly. Plane-wave PAW DFT, with no zero-point terms. Learned potentials proposed the structures, r²SCAN+rVV10 converged them, and any other method is a single point on those. RPBE has no dispersion term, so can put a state that dispersion binds, as it does a large adsorbed molecule, far too high. This sort missed our check against the temperatures at which chlorosilanes and TiCl₄ begin to etch fluoride powders, which tests only an order. Over 17 cases, the energy of an atom's whole removal from one flat face in r²SCAN+rVV10 put 28 of 38 like pairs (74%) in the measured order, where the mark was 75% and chance gives 50%. Those cases rest on seven slabs, and no other ligand or sort of surface was tested. With two or more ligands on the atom, one search alone can miss a far lower form. "], "members": [{"member": "GaF₃(01-12) at its fivefold site", "note": "[Ga with 3 I] → [vacancy] + GaI₃. With 3 I, the Ga atom has moved 4.2 Å from its site, and is already partly removed. By a learned potential, the surface with 3 I on its Ga atom and 3 F fewer is metastable by about 2.2 eV. In r²SCAN+rVV10 the vacancy can heal by 1.1 eV.", "r²SCAN+rVV10": 2.42, "HSE06-D3(BJ)": 2.29, "rev-vdW-DF2": 1.98, "RPBE": 0.53, "ωB97M-V": 2.32}, {"member": "GaF₃(01-12) with one added GaF₃ unit", "note": "[Ga with 3 I] → [vacancy] + GaI₃. With 3 I, the Ga atom has moved 3.3 Å from its site. By a learned potential, the surface with 3 I on its Ga atom and 3 F fewer is metastable by about 0.3 eV.", "r²SCAN+rVV10": 2.2, "HSE06-D3(BJ)": 2.03, "rev-vdW-DF2": 1.69, "ωB97M-V": 2.07}]}, {"quantity": "the energy of the whole removal from this site, in eV", "methods_and_checks": ["A model of a step in thermal atomic layer etching. Materials and reagents are varied systematically, so this pair needn't be a known or workable etch. Each value is the energy of its equation's right side less the left, so a large positive one is a very unfavourable step. What isn't in square brackets is a gas. Each gas is the one written molecule, though some would condense or form dimers, as those of Al and Ga do strongly. Plane-wave PAW DFT, with no zero-point terms. Learned potentials proposed the structures, r²SCAN+rVV10 converged them, and any other method is a single point on those. RPBE has no dispersion term, so can put a state that dispersion binds, as it does a large adsorbed molecule, far too high. This sort missed our check against the temperatures at which chlorosilanes and TiCl₄ begin to etch fluoride powders, which tests only an order. Over 17 cases, the energy of an atom's whole removal from one flat face in r²SCAN+rVV10 put 28 of 38 like pairs (74%) in the measured order, where the mark was 75% and chance gives 50%. Those cases rest on seven slabs, and no other ligand or sort of surface was tested. With two or more ligands on the atom, one search alone can miss a far lower form. "], "members": [{"member": "GaF₃(01-12) at its fivefold site", "note": "[surface] + 3 HI → [vacancy] + GaI₃ + 3 HF. In r²SCAN+rVV10 the vacancy can heal by 1.1 eV.", "r²SCAN+rVV10": 3.03, "HSE06-D3(BJ)": 2.18, "rev-vdW-DF2": 2.03, "RPBE": 0.6, "ωB97M-V": 2.83}, {"member": "GaF₃(01-12) with one added GaF₃ unit", "note": "[surface] + 3 HI → [vacancy] + GaI₃ + 3 HF.", "r²SCAN+rVV10": 1.27, "HSE06-D3(BJ)": 0.43, "rev-vdW-DF2": 0.46, "RPBE": -0.74, "ωB97M-V": 1.08}], "agreement": {"margin": 0.03, "all methods but RPBE": {"on_each_member's_sign": {"agree": 2, "disagree": 0}, "on_each_pair's_order": {"agree": 1, "disagree": 0}}, "all methods": {"on_each_member's_sign": {"agree": 1, "disagree": 1}, "on_each_pair's_order": {"agree": 1, "disagree": 0}}, "HSE06-D3(BJ) against r²SCAN+rVV10": {"on_each_member's_sign": {"agree": 2, "disagree": 0}, "on_each_pair's_order": {"agree": 1, "disagree": 0}, "mean_difference": -0.845, "mean_absolute_difference_as_percent_of_the_mean_size": 39.3, "mean_absolute_difference_in_changes_between_members_as_percent_of_their_mean_size": 0.6}, "rev-vdW-DF2 against r²SCAN+rVV10": {"on_each_member's_sign": {"agree": 2, "disagree": 0}, "on_each_pair's_order": {"agree": 1, "disagree": 0}, "mean_difference": -0.905, "mean_absolute_difference_as_percent_of_the_mean_size": 42.1, "mean_absolute_difference_in_changes_between_members_as_percent_of_their_mean_size": 10.8}, "ωB97M-V against r²SCAN+rVV10": {"on_each_member's_sign": {"agree": 2, "disagree": 0}, "on_each_pair's_order": {"agree": 1, "disagree": 0}, "mean_difference": -0.195, "mean_absolute_difference_as_percent_of_the_mean_size": 9.1, "mean_absolute_difference_in_changes_between_members_as_percent_of_their_mean_size": 0.6}, "RPBE against r²SCAN+rVV10": {"on_each_member's_sign": {"agree": 1, "disagree": 1}, "on_each_pair's_order": {"agree": 1, "disagree": 0}, "mean_difference": -2.22, "mean_absolute_difference_as_percent_of_the_mean_size": 103.3, "mean_absolute_difference_in_changes_between_members_as_percent_of_their_mean_size": 23.9}}}, {"quantity": "the energy to take up the last ligand from another reagent, in eV", "methods_and_checks": ["A model of a step in thermal atomic layer etching. Materials and reagents are varied systematically, so this pair needn't be a known or workable etch. Each value is the energy of its equation's right side less the left, so a large positive one is a very unfavourable step. What isn't in square brackets is a gas. Each gas is the one written molecule, though some would condense or form dimers, as those of Al and Ga do strongly. Plane-wave PAW DFT, with no zero-point terms. Learned potentials proposed the structures, r²SCAN+rVV10 converged them, and any other method is a single point on those. RPBE has no dispersion term, so can put a state that dispersion binds, as it does a large adsorbed molecule, far too high. This sort missed our check against the temperatures at which chlorosilanes and TiCl₄ begin to etch fluoride powders, which tests only an order. Over 17 cases, the energy of an atom's whole removal from one flat face in r²SCAN+rVV10 put 28 of 38 like pairs (74%) in the measured order, where the mark was 75% and chance gives 50%. Those cases rest on seven slabs, and no other ligand or sort of surface was tested. With two or more ligands on the atom, one search alone can miss a far lower form. "], "members": [{"member": "GaF₃(01-12) at its fivefold site", "note": "[Ga with 2 I] + SiI₄ → [Ga with 3 I] + SiFI₃. With 3 I, the Ga atom has moved 4.2 Å from its site, and is already partly removed. By a learned potential, the surface with 3 I on its Ga atom and 3 F fewer is metastable by about 2.2 eV.", "r²SCAN+rVV10": 0.29, "HSE06-D3(BJ)": 0.0, "rev-vdW-DF2": -0.12, "RPBE": -0.91, "ωB97M-V": 0.18}, {"member": "GaF₃(01-12) with one added GaF₃ unit", "note": "[Ga with 2 I] + SiI₄ → [Ga with 3 I] + SiFI₃. With 3 I, the Ga atom has moved 3.3 Å from its site. By a learned potential, the surface with 3 I on its Ga atom and 3 F fewer is metastable by about 0.3 eV.", "r²SCAN+rVV10": -0.69, "HSE06-D3(BJ)": -0.74, "rev-vdW-DF2": -0.73, "ωB97M-V": -0.68}]}, {"quantity": "the energy of the whole removal from this site by that reagent, in eV", "methods_and_checks": ["A model of a step in thermal atomic layer etching. Materials and reagents are varied systematically, so this pair needn't be a known or workable etch. Each value is the energy of its equation's right side less the left, so a large positive one is a very unfavourable step. What isn't in square brackets is a gas. Each gas is the one written molecule, though some would condense or form dimers, as those of Al and Ga do strongly. Plane-wave PAW DFT, with no zero-point terms. Learned potentials proposed the structures, r²SCAN+rVV10 converged them, and any other method is a single point on those. RPBE has no dispersion term, so can put a state that dispersion binds, as it does a large adsorbed molecule, far too high. This sort missed our check against the temperatures at which chlorosilanes and TiCl₄ begin to etch fluoride powders, which tests only an order. Over 17 cases, the energy of an atom's whole removal from one flat face in r²SCAN+rVV10 put 28 of 38 like pairs (74%) in the measured order, where the mark was 75% and chance gives 50%. Those cases rest on seven slabs, and no other ligand or sort of surface was tested. With two or more ligands on the atom, one search alone can miss a far lower form. "], "members": [{"member": "GaF₃(01-12) at its fivefold site", "note": "[surface] + 3 SiI₄ → [vacancy] + GaI₃ + 3 SiFI₃. In r²SCAN+rVV10 the vacancy can heal by 1.1 eV.", "r²SCAN+rVV10": 1.32, "HSE06-D3(BJ)": 1.06, "rev-vdW-DF2": 0.53, "RPBE": -0.85, "ωB97M-V": 1.1}, {"member": "GaF₃(01-12) with one added GaF₃ unit", "note": "[surface] + 3 SiI₄ → [vacancy] + GaI₃ + 3 SiFI₃.", "r²SCAN+rVV10": -0.44, "HSE06-D3(BJ)": -0.69, "rev-vdW-DF2": -1.05, "RPBE": -2.19, "ωB97M-V": -0.64}], "agreement": {"margin": 0.03, "all methods but RPBE": {"on_each_member's_sign": {"agree": 2, "disagree": 0}, "on_each_pair's_order": {"agree": 1, "disagree": 0}}, "all methods": {"on_each_member's_sign": {"agree": 1, "disagree": 1}, "on_each_pair's_order": {"agree": 1, "disagree": 0}}, "HSE06-D3(BJ) against r²SCAN+rVV10": {"on_each_member's_sign": {"agree": 2, "disagree": 0}, "on_each_pair's_order": {"agree": 1, "disagree": 0}, "mean_difference": -0.255, "mean_absolute_difference_as_percent_of_the_mean_size": 29.0, "mean_absolute_difference_in_changes_between_members_as_percent_of_their_mean_size": 0.6}, "rev-vdW-DF2 against r²SCAN+rVV10": {"on_each_member's_sign": {"agree": 2, "disagree": 0}, "on_each_pair's_order": {"agree": 1, "disagree": 0}, "mean_difference": -0.7, "mean_absolute_difference_as_percent_of_the_mean_size": 79.5, "mean_absolute_difference_in_changes_between_members_as_percent_of_their_mean_size": 10.2}, "ωB97M-V against r²SCAN+rVV10": {"on_each_member's_sign": {"agree": 2, "disagree": 0}, "on_each_pair's_order": {"agree": 1, "disagree": 0}, "mean_difference": -0.21, "mean_absolute_difference_as_percent_of_the_mean_size": 23.9, "mean_absolute_difference_in_changes_between_members_as_percent_of_their_mean_size": 1.1}, "RPBE against r²SCAN+rVV10": {"on_each_member's_sign": {"agree": 1, "disagree": 1}, "on_each_pair's_order": {"agree": 1, "disagree": 0}, "mean_difference": -1.96, "mean_absolute_difference_as_percent_of_the_mean_size": 222.7, "mean_absolute_difference_in_changes_between_members_as_percent_of_their_mean_size": 23.9}}}]}